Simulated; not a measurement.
{"material": "amorphous Sn₅₃Zn₄₇ oxide", "family": "amorphous oxide semiconductors", "design": {"base": "Sn", "second": "Zn", "second_percent": 47, "third": null, "third_percent": 0, "fourth": null, "fourth_percent": 0}, "nominal_atomic_percent": {"O": 60.47, "Sn": 20.95, "Zn": 18.58}, "method": "The learned potential PET-MAD-S 1.6 cooled 6 melts of about 100 atoms (starting temperature 3100 to 3800 K) at 68 to 230 K/ps, with its pressure corrected to DFT's, to 45% of their starting temperature, and then to 300 K in a few ps. r²SCAN+rVV10 then relaxed each glass's atoms and volume at 0 K. Springs kept the hot anions from pairing. So fast a quench leaves more disorder than a real glass has, and the composition may really crystallise or unmix. VASP then calculated the cells in r²SCAN+rVV10 at one k-point, without spin. A cell counts as relaxed if no force is over 0.15 eV/Å. A learned potential proposes how the ions follow a strain or a field, and directions in which it slides are pinned. That can leave one cell's modulus a fifth too high. The moduli are Voigt's averages, an upper bound. Neighbours are counted within 1.32 times the cation's usual distance to its three nearest anions, and their means are over the cations. The mean bond length averages each kind of bond's median. The formation energy is from the elements' crystals and molecules, whose runs had their own cutoff and k-meshes, with no correction. The electrons' responses are plain r²SCAN's. ε∞ is from our DFT code, by perturbation theory on a 3×3×3 mesh, with the cells as VASP had relaxed them. The ions' part of κ is VASP's, with Born charges from a finite field at one k-point. The spectrum is VASP's, of independent electrons on a 3×3×3 mesh, with the empty bands raised by HSE06's shift. Tauc's line is fitted where α is 30,000 to 200,000 per cm, and no gap is given where it ends well below the cells' lowest transitions. The index is at 633 nm, from our DFT code's ε∞, with that spectrum's dispersion.", "check_against_measurements": {"summary": "Against measurements on dense films and bulk glasses of oxides and oxynitrides, this method's mean error, and its root-mean-square error in a change, were: density 1% low and 5% (45 cases); Young's modulus 18% low and 21% (29 cases); index 1% high and 3% (34 cases); dielectric constant κ 3% low and 37% (76 cases); Tauc gap 13% low and 23% (31 cases, and 1 with no value). Over amorphous materials of all sorts, they were 1% high and 2% for 50 bond lengths, and 1% high and 13% for 53 coordination numbers. No formation energy or thermal conductivity was compared. Those cases had ε∞ from VASP's finite field at one k-point, so the index and κ with our DFT code's ε∞ haven't been compared with measurements.", "properties": {"density": {"bar": "met", "least_change_taken_as_resolved": "12%"}, "Young's modulus": {"bar": "missed, with an error in a change of 21% (23% among films), against a bar of 11% and 64% for predicting no change", "least_change_taken_as_resolved": "26%"}, "refractive index": {"bar": "missed, with an error in a change of 4.1% among films, against a bar of 3.5% and 19% for predicting no change", "least_change_taken_as_resolved": "7%"}, "dielectric constant κ": {"bar": "missed, with an error in a change of 37% (45% among films), against a bar of 15% and 90% for predicting no change", "least_change_taken_as_resolved": "57%"}, "mean bond length": {"bar": "missed, with an error in a change of 2.7% among films, against a bar of 2% and 22% for predicting no change", "least_change_taken_as_resolved": "4%"}, "mean coordination number": {"bar": "missed, with an error in a change of 13% (15% among films), against a bar of 10% and 69% for predicting no change", "least_change_taken_as_resolved": "17%"}}}, "density_g_per_cm3": {"mean": 6.201, "standard_error": 0.03, "cells": 6}, "youngs_modulus_gpa": {"mean": 109.543, "standard_error": 0.883, "cells": 6}, "refractive_index": {"mean": 2.122, "standard_error": 0.007, "cells": 4}, "static_dielectric_constant": {"mean": 15.064, "standard_error": 0.161, "cells": 4}, "mean_coordination": {"mean": 5.16, "standard_error": 0.036, "cells": 6}, "mean_bond_length_angstrom": {"mean": 2.037, "standard_error": 0.003, "cells": 6}, "formation_energy_ev_per_atom": {"mean": -1.686, "standard_error": 0.006, "cells": 6}, "reuss_lower_bound_on_youngs_modulus_gpa": 101.965, "neighbours": {"O": {"Sn": {"number": 1.989, "median_distance_angstrom": 2.057}, "Zn": {"number": 1.385, "median_distance_angstrom": 2.008}}, "Sn": {"O": {"number": 5.746, "median_distance_angstrom": 2.057}}, "Zn": {"O": {"number": 4.5, "median_distance_angstrom": 2.008}}}, "notes_on_the_results": {"remarks": ["1 of the 6 melts showed Bragg peaks at first, and ended amorphous only when cooled again, faster.", "HSE06's highest filled and lowest empty levels at Γ, which may be a defect's, lie 2.17, 2.22, 2.41, 2.26 eV apart in the cells. It puts the six levels on each side of the gap 1.20 eV further apart, on average, than r²SCAN does.", "No Tauc gap is given, since the fitted line ends below the cells' lowest transitions.", "The cells' own indices are 2.117, 2.143, 2.110, 2.119, and those cells' mean density is 6.233 g/cm³."]}, "run_times": ["melt and quench on the learned potential PET-MAD-S 1.6, 6 runs (99 to 101 atoms): 5,002 to 11,891 s each on 4 vCPUs (AMD EPYC, Intel Xeon).", "r²SCAN response to a field in our DFT code, 4 runs (99 to 101 atoms): 26 to 30 s each on one H100."]}